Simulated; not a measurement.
{"formula": "Ba5Ru2O10", "space_group": "P6_3/mmc", "property": "magnetic ground state among collinear orders", "method": {"name": "r²SCAN", "program": "dft", "known_error": "On insulators without a U in our tests, it told rightly whether a magnet has a net moment or is an antiferromagnet in 124 of 135, missed measured ordered moments by 0.4 μB on average, and gave an order to 9 of 22 that really have none."}, "notes": ["The moments are spins alone, and a site's is that within a sphere whose radius is about 0.4 of its atom's shortest bond. That holds only a third to three quarters of a 4d or 5d ion's spin.", "A label such as O3 counts that element's sites, in the structure's order.", "A real form can lie above another if it is made at high pressure or temperature. DFT can also misrank two forms, as r²SCAN puts rutile above anatase, and hcp Co above bcc."], "caution": "Some of these results are doubtful; see the notes after them.", "structure": {"cell": {"a": 5.968, "c": 17.892}, "sites": [["Ba", "2c", "1/3", "2/3", 0.25], ["Ba", "4e", 0, 0, 0.1355], ["Ba", "4f", "1/3", "2/3", 0.0156], ["Ru", "4f", "1/3", "2/3", 0.6733], ["O", "2a", 0, 0, 0], ["O", "6h", 0.813, 0.626, 0.25], ["O", "12k", 0.4878, 0.9756, 0.6165]], "relaxed_in": "r²SCAN", "starting_structure": "a measured one from the Crystallography Open Database"}, "values": {"magnetic_order": "antiferromagnetic", "kind_of_order_is_decided_in_this_method": true, "net_moment_μB_per_formula_unit": 0.0, "site_moments_μB": {"Ru": [1.44, -1.44], "O3": [0.19, -0.19]}, "list_of_orders_from_another_structure_or_filling": [{"order": "the ground state's order (spins opposed in all of the Ru–Ru pairs at 2.49 Å, 2/3 at 6.00 Å and 2/3 at 7.20 Å)", "energy_meV_per_magnetic_atom": -124}, {"order": "spins opposed in all of the Ru–Ru pairs at 2.49 Å, 2/3 at 6.00 Å and 1/3 at 7.20 Å", "energy_meV_per_magnetic_atom": -124}, {"order": "spins opposed in all of the Ru–Ru pairs at 2.49 Å, none at 6.00 Å and all at 7.20 Å", "energy_meV_per_magnetic_atom": -118}, {"order": "spins opposed in all of the Ru–Ru pairs at 2.49 Å, none at 6.00 Å and none at 7.20 Å", "energy_meV_per_magnetic_atom": -116}, {"order": "parallel spins (1.0 μB on Ru)", "energy_meV_per_magnetic_atom": 0}]}, "ground_state": {"method": "r²SCAN", "program": "dft", "energy_above_hull_meV_per_atom": 9}, "notes_on_the_results": {"notes": ["By their coarse meshes of k-points, the list's energies can be several meV off.", "The crystal lies 9 meV per atom above another structure of this formula, one built by analogy with a form of Ba₅Nb₂O₁₀, in space group C222_1.", "Spins are opposed in all of the Ru–Ru pairs at 2.74 Å. The spins form alternating (102) layers, 1.4 to 1.6 Å apart.", "This is the lowest state found from ten collinear starts. The list's distances and energies, per Ru, are from rougher runs with fewer k-points, on the structure to which parallel spins first relaxed. With the two compared states relaxed and with the full k-points, this state lies 43 meV per Ru below parallel spins. The list leaves out further states, from −59 up.", "Parallel spins gain 220 meV per Ru in another structure, to which an opposed order led, and the comparison allows for that.", "The list is from before parallel spins gained 220 meV per Ru, so its differences hold much of that gain, and aren't couplings of the spins.", "Without a U, the gap in r²SCAN of a compound with moments on an open d shell can be several times too narrow.", "The ground state leaves out spin–orbit coupling, which is strong on Ru, and can change or remove the moments, and with them the order and any gap."]}}